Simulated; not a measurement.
{"formula": "CoAs3", "space_group": "Im-3", "property": "relaxed structure and ground state", "method": {"name": "r²SCAN0", "program": "dft", "in_general": "The crystal is relaxed with density functional theory in a plane-wave PAW code, using r²SCAN0, a hybrid of r²SCAN with a quarter of exact exchange, with spin. DFT starts from a learned potential's guess (PET-MAD or PET-OMat) where that lies near the starting structure, and from the starting structure too where the guess goes far. A few collinear magnetic orders are tried wherever a moment survives, and the relaxation keeps the starting symmetry unless such an order lowers it. All this is at 0 K, for perfectly ordered crystals, without zero-point energy, spin–orbit coupling, a Hubbard U or long-range dispersion forces. Here r²SCAN relaxes each crystal first and searches its magnetic orders. r²SCAN0 then relaxes it again on a coarser k-mesh, and its energy is corrected to the usual mesh by the change that r²SCAN shows between the two. In HSE06, where we tested it, that leaves an error of about 2 meV per atom in an insulator, and up to 20 in a metal. Where both functionals give a crystal no moments and a gap of over 0.15 eV, and r²SCAN shows that the coarser mesh displaces its structure, that is corrected in the same way.", "caveats": ["Here k is in the reciprocal axes of the conventional cell. r²SCAN0 is meant for wide gaps. In our tests, those that it put under 5 eV were 0.8 eV too wide on average.", "The hcp Co that was compared keeps the crystal's symmetry. In our tests in HSE06, a state of its d orbitals with lower symmetry lay up to 0.11 eV per atom below that, though still above fcc Co.", "If this gap lies between the filled and the empty d levels of Co, a hybrid may overstate it, since in pyrite HSE06 sets such levels over 1 eV farther apart than GW does (Zhang and Jiang, 2021, Front. Chem. 9, 747972)."]}, "notes": ["The hcp Co that was compared keeps the crystal's symmetry. In our tests in HSE06, a state of its d orbitals with lower symmetry lay up to 0.11 eV per atom below that, though still above fcc Co."], "values": {"volume_Å3_per_atom": 16.89, "density_g_per_cm3": 6.97, "formation_energy_eV_per_atom": -0.201, "band_gap_eV": 1.22, "least_direct_gap_eV": 1.44, "magnetic_order": "none"}, "structure": {"cell": {"a": 8.146}, "sites": [["Co", "8c", 0.25, 0.25, 0.25], ["As", "24g", 0, 0.1493, 0.3437]], "relaxed_in": "r²SCAN0", "starting_structure": "a measured one from the Crystallography Open Database", "before_relaxation": {"space_group": "Im-3", "cell": {"a": 8.195}, "sites": [["Co", "8c", 0.25, 0.25, 0.25], ["As", "24g", 0, 0.1503, 0.3431]]}}, "measured": ["Measured at an unlisted temperature: a = 8.195 Å (Mandel and Donohue, Acta Crystallographica B 27, 2288, 1971; COD 2106188). The relaxed volume is 1.8% smaller. In the measured cell, the relaxed fractional coordinates put every atom within 0.01 Å of its measured place."], "notes_on_the_results": {"notes": ["Relaxed CoAs₃: space group Im-3, 16 atoms in the primitive cell, 16.89 Å³ per atom, 6.97 g/cm³", "Neighbours: Co has 6 As at 2.32 Å [CoAs₆ octahedron, angles 85 to 95°]. As has 2 Co at 2.32 Å and 2 As at 2.43 and 2.55 Å.", "Formation energy: −0.201 eV per atom, from hcp Co (space group P6_3/mmc, antiferromagnetic in the lowest state that our search found in r²SCAN0, unlike the real metal) and grey As (space group R-3m).", "Magnetism: no moments. No lower state with moments came from a search in r²SCAN, or from a start with high spins in r²SCAN0.", "r²SCAN had relaxed the crystal to 17.23 Å³ per atom.", "Band gap (r²SCAN0): 1.22 eV, indirect, from Γ to H. The least direct gap is 1.44 eV, at Γ. If this gap lies between the filled and the empty d levels of Co, a hybrid may overstate it, since in pyrite HSE06 sets such levels over 1 eV farther apart than GW does (Zhang and Jiang, 2021, Front. Chem. 9, 747972). On this structure r²SCAN's gap is 0.09 eV, from Γ to a point near k = (0.3, 0, 0.06), and its least direct gap is 0.13 eV. Here k is in the reciprocal axes of the conventional cell. r²SCAN0 is meant for wide gaps. In our tests, those that it put under 5 eV were 0.8 eV too wide on average."]}, "run_times": {"this_calculation": ["r²SCAN single point, 7 runs (16 atoms): from 4 s (4×4×4 k-mesh, light settings) to 20 s (8×8×8 k-mesh) on 4 vCPUs (AMD EPYC), summing to 79 s.", "r²SCAN relaxation (16 atoms, 4×4×4 k-mesh, 4 steps): 20 s on 4 vCPUs (AMD EPYC).", "r²SCAN0 single point, 4 runs (16 atoms): from 31 s (3×3×3 k-mesh) to 78 s (3×3×3 k-mesh, spin-polarised) on 16 vCPUs (AMD EPYC), summing to 3.6 min.", "r²SCAN0 relaxation (16 atoms, 3×3×3 k-mesh, 5 steps): 99 s on 16 vCPUs (AMD EPYC).", "r²SCAN single point with band energies (16 atoms, 6×6×6 k-mesh, bands at 58 k-points): 8 s on 16 vCPUs (AMD EPYC).", "r²SCAN single point with band energies, 2 runs (16 atoms, 6×6×6 k-mesh): 16 s (bands at 17 k-points) and 22 s (bands at 9 k-points) on 4 vCPUs.", "r²SCAN0 single point with band energies (16 atoms, 4×4×4 k-mesh, bands at 1 k-point): 56 s on 16 vCPUs (AMD EPYC).", "Together these used 1.8 vCPU-hours."]}}